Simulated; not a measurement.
{"formula": "LiVSi2O6", "space_group": "C2/c", "property": "altermagnetism and spin splitting", "method": {"name": "r²SCAN+U (U = 1 eV on V)", "program": "dft", "known_error": "Its classing of a given order agreed with a second analysis for all 137 antiferromagnets in our tests, so it is as sure as the calculated order and structure."}, "notes": ["The remaining notes are on the crystal's structure and ground state.", "In our tests on oxides, the gap in r²SCAN with a U missed measured ones by 0.5 eV on average, and was about as often too wide as too narrow.", "r²SCAN+U can choose the wrong magnetic order, or give one to a crystal that really has none."], "structure": {"cell": {"a": 9.647, "b": 8.597, "c": 5.32, "beta": 109.63}, "sites": [["Li", "4e", 0, 0.2402, 0.25], ["V", "4e", 0, 0.5933, 0.25], ["Si", "8f", 0.2025, 0.0909, 0.7289], ["O", "8f", 0.1176, 0.4122, 0.1581], ["O", "8f", 0.1288, 0.2597, 0.6675], ["O", "8f", 0.1444, 0.0007, 0.4425]], "relaxed_in": "r²SCAN+U (U = 1 eV on V)", "starting_structure": "a measured one from the Crystallography Open Database"}, "values": {"is_altermagnet": false, "largest_spin_moment_within_a_sphere_μB": 1.5}, "ground_state": {"method": "r²SCAN+U", "program": "dft", "energy_above_hull_meV_per_atom": 0, "magnetic_order": "antiferromagnetic"}, "notes_on_the_results": {"notes": ["In the calculated order, spins are opposed in all of the V–V pairs at 3.11 Å. The real crystal's pattern can be another.", "It isn't an altermagnet, since an inversion takes one spin's atoms to the other's, which makes the two spins' bands the same at every k-point. None of the orders that were searched is one."]}}